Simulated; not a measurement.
{"formula": "ScAl7N8", "space_group": "Cm", "property": "a dopant's or impurity's charge states, levels and formation energy", "of": {"defect": "interstitial Pt"}, "series": ["Guests between the atoms in ScAl7N8 (Cm)", "Pt between the atoms in different crystals"], "results": {"r²SCAN": {"method": {"name": "r²SCAN supercell at one k-point, searched from several starting structures in PBEsol, corrected for its size, and set against HSE06's band edges, with the energies of the states that are stable or nearly so from a larger supercell of 128 atoms", "program": "VASP 6.6.1 for the supercells and the alignment of the band edges, and our DFT code for the host's permittivities, gap in HSE06 and competing phases, with our own scripts for the search, the relaxations and the size correction", "known_error": "As it's run here, against 10 measured levels of interstitials (all in Si or Ge), this method was 0.08 eV off on average, or 7% of the gap (18% at worst), where guessing mid-gap is 27% off. Any that it didn't find in the gap (2) count as at its edge. That passed our mark. As it's run here, against 33 measured levels of 4d and 5d metals on a site (21 in Si or Ge), this method was 0.18 eV off on average, or 14% of the gap (35% at worst), and mostly too high, where guessing mid-gap is 26% off. Any that it didn't find in the gap (5) count as at its edge. That passed our mark. The tests of the method as it's run here weren't blind: the calculation, and our rules for which values count, were refined after results on those cases had been seen, though nothing was fitted to them. Formation energies were checked only for 8 interstitial 3d metals in Si, and were 0.43 eV (16%) from measured ones on average, and mostly too low.", "formation_energies": "They are VASP's, all lowered by 0.02 eV, which is our DFT code's difference from it on single points at a charge of 0, each with its own elements. That is because VASP's PAW files here are lighter."}, "values": {"host_band_gap_in_HSE06_eV": 5.35, "stable_charges": null, "transition_levels": [{"charges": "+4/+2", "above_valence_band_eV": null, "below_conduction_band_eV": null}, {"charges": "+2/+1", "above_valence_band_eV": null, "below_conduction_band_eV": null}, {"charges": "+1/0", "above_valence_band_eV": 1.53, "below_conduction_band_eV": 3.81}, {"charges": "0/-2", "above_valence_band_eV": 5.04, "below_conduction_band_eV": 0.31}], "formation_energy_with_fermi_level_at_valence_band_top_eV": {"+4": 0.73, "+3": 2.15, "+2": null, "+1": 4.16, "0": 5.7, "-1": 10.76, "-2": 15.77, "-3": 21.43}, "formation_energy_with_fermi_level_in_mid_gap_eV": 5.7, "growth_for_these_energies": {"favours_the_defect": "most", "chemical_potentials_from_elements_at_0_K_eV": {"Pt": -0.39}, "in_equilibrium_with": ["the phases into which the crystal would decompose, in its place", "N₂ gas at 1000 K and 1 bar", "solid ScPt₃ from the Materials Project", "solid ScN from the Materials Project"]}, "unpaired_electrons": {"+4": 0, "+2": 0, "+1": 1, "0": 0, "-2": 0}, "capture_of_a_carrier": {"charge_before": 1, "captures": "electron", "zero_phonon_line_eV": 3.81, "relaxation_energy_eV": 1.06, "mean_phonon_energy_meV": 68, "huang_rhys_factor": 15.6, "classical_barrier_to_nonradiative_capture_eV": 1.79, "emission_peak_if_radiative_eV": 2.75, "emission_width_at_300_K_eV": 0.68}}, "bader_charges": {"method": "Bader's partition of r²SCAN's density in our DFT code, on VASP's structures and spins, in units of e. They are usually much smaller than formal charges.", "by_the_cell's_charge": {"+4": {"guest": 0.76, "nearest_neighbours": [{"element": "Al", "count": 1, "mean_charge": 2.5, "in_the_perfect_crystal": 2.5}, {"element": "N", "count": 6, "mean_charge": -2.01, "in_the_perfect_crystal": -2.39}]}, "+1": {"guest": -0.45, "nearest_neighbours": [{"element": "Al", "count": 1, "mean_charge": 2.49, "in_the_perfect_crystal": 2.5}, {"element": "N", "count": 2, "mean_charge": -1.98, "in_the_perfect_crystal": -2.5}]}, "0": {"guest": -0.78, "nearest_neighbours": [{"element": "Al", "count": 2, "mean_charge": 2.48, "in_the_perfect_crystal": 2.5}, {"element": "N", "count": 2, "mean_charge": -2.11, "in_the_perfect_crystal": -2.5}]}, "−2": {"guest": -1.73, "nearest_neighbours": [{"element": "Sc", "count": 1, "mean_charge": 1.84, "in_the_perfect_crystal": 1.87}, {"element": "Al", "count": 3, "mean_charge": 2.46, "in_the_perfect_crystal": 2.5}, {"element": "N", "count": 2, "mean_charge": -2.22, "in_the_perfect_crystal": -2.5}]}}}, "second_code": {"method": "Our DFT code repeated the stable states in r²SCAN as single points on VASP's structures and spins, with its own PAW files and its own energies of the elements. It then searched each for a lower electronic state, with the spin free and the atoms held. The structures, the band edges, any change in a larger supercell and any hydrogen-like estimate are taken from the first calculation, so those aren't checked.", "levels_above_valence_band": {"(+1/0)": {"VASP_eV": 1.53, "dft_eV": 1.53, "difference_as_percent_of_the_gap": 0.0}, "(0/−2)": {"VASP_eV": 5.04, "dft_eV": 5.04, "difference_as_percent_of_the_gap": -0.1}}, "formation_energy_from_the_elements_in_mid_gap": {"VASP_eV": 5.33, "dft_eV": 5.31, "difference_as_percent": -0.3}, "search_by_charge": {"+4": "It found no state more than 0.05 eV lower.", "+1": "It found no state more than 0.05 eV lower.", "0": "It found no state more than 0.05 eV lower.", "−2": "It found no state more than 0.05 eV lower."}}, "g0w0": {"method": "Our DFT code ran G₀W₀ from r²SCAN, without spin–orbit coupling, on the host's own cell, with a k-mesh of 3×3×3, and on the defect's closed shells, with the supercell's 64 sites and one k-point. A closed shell's quasiparticle gives the level with the atoms held, and our own code corrects that for the cell's size, taking its charge as a point. VASP's energy of the relaxation that follows is added where an electron leaves, and subtracted where one arrives. A level that takes several electrons at once is the mean of its steps. These levels weren't converged in the cell's size or checked against measurements, and a d or f level can depend strongly on the functional from which G₀W₀ starts.", "host's_gap_eV": 5.98, "levels": {"(+1/0)": {"r²SCAN's_level_as_percent_of_HSE06's_gap": 29, "G₀W₀'s_level_above_its_valence_band_eV": 1.44, "as_percent_of_its_gap": 24, "steps": [{"from_charge": 0, "to_charge": 1, "G₀W₀'s_level_with_the_atoms_held_eV": 0.63, "r²SCAN's_relaxation_energy_in_the_first_supercell_eV": 0.52, "change_in_a_larger_supercell_eV": 0.29}]}, "(0/−2)": {"r²SCAN's_level_as_percent_of_HSE06's_gap": 94, "G₀W₀'s_level_above_its_valence_band_eV": 5.35, "as_percent_of_its_gap": 89, "steps": [{"from_charge": 0, "to_charge": -1, "G₀W₀'s_level_with_the_atoms_held_eV": 5.96, "r²SCAN's_relaxation_energy_in_the_first_supercell_eV": 0.68, "change_in_a_larger_supercell_eV": 0.15}, {"from_charge": -2, "to_charge": -1, "G₀W₀'s_level_with_the_atoms_held_eV": 4.26, "r²SCAN's_relaxation_energy_in_the_first_supercell_eV": 0.87, "change_in_a_larger_supercell_eV": 0.14}]}}}}, "HSE06": {"method": {"name": "HSE06 supercell at one k-point, with the atoms relaxed from where r²SCAN left them after a search in PBEsol, and corrected for its size, with r²SCAN's changes of energy in a larger supercell of 128 atoms", "program": "Our DFT code, after the semilocal runs in VASP 6.6.1, with our own scripts for the search, the relaxations and the size correction", "known_error": "As it's run here, against 9 measured levels of interstitials (all in Si or Ge), this method was 0.13 eV off on average, or 12% of the gap (28% at worst), where guessing mid-gap is 26% off. Any that it didn't find in the gap (2) count as at its edge. That missed our pass mark, since it lacked over a fifth of the levels. It gave no value for 1 more. As it's run here, against 33 measured levels of 4d and 5d metals on a site (21 in Si or Ge), this method was 0.12 eV off on average, or 10% of the gap (32% at worst), and mostly too high, where guessing mid-gap is 26% off. Any that it didn't find in the gap (6) count as at its edge. That passed our mark. The tests of the method as it's run here weren't blind: the calculation, and our rules for which values count, were refined after results on those cases had been seen, though nothing was fitted to them."}, "values": {"host_band_gap_eV": 5.35, "stable_charges": null, "transition_levels": [{"charges": "+4/+1", "above_valence_band_eV": null, "below_conduction_band_eV": null}, {"charges": "+1/0", "above_valence_band_eV": 1.38, "below_conduction_band_eV": 3.97}, {"charges": "0/-2", "above_valence_band_eV": 5.03, "below_conduction_band_eV": 0.32}], "capture_of_a_carrier": {"charge_before": 1, "captures": "electron", "zero_phonon_line_eV": 3.97, "relaxation_energy_eV": 1.15, "mean_phonon_energy_meV": 69, "huang_rhys_factor": 16.7, "classical_barrier_to_nonradiative_capture_eV": 1.73, "emission_peak_if_radiative_eV": 2.82, "emission_width_at_300_K_eV": 0.71}}}, "DD-RSH-CAM": {"method": {"name": "DD-RSH-CAM supercell at one k-point, with the atoms relaxed from where r²SCAN left them after a search in PBEsol, and corrected for its size, with r²SCAN's changes of energy in a larger supercell of 128 atoms", "program": "Our DFT code, after the semilocal runs in VASP 6.6.1, with our own scripts for the search, the relaxations and the size correction", "known_error": "As it's run here, against 9 measured levels of interstitials (all in Si or Ge), this method was 0.23 eV off on average, or 20% of the gap (54% at worst), and mostly too high, where guessing mid-gap is 26% off. Any that it didn't find in the gap (2) count as at its edge. That missed our pass mark, since it lacked over a fifth of the levels. It gave no value for 1 more. As it's run here, against 31 measured levels of 4d and 5d metals on a site (21 in Si or Ge), this method was 0.17 eV off on average, or 13% of the gap (32% at worst), and mostly too high, where guessing mid-gap is 25% off. Any that it didn't find in the gap (6) count as at its edge. That passed our mark. It gave no value for 2 more. The tests of the method as it's run here weren't blind: the calculation, and our rules for which values count, were refined after results on those cases had been seen, though nothing was fitted to them."}, "values": {"host_band_gap_eV": 6.0, "stable_charges": null, "transition_levels": [{"charges": "+4/+1", "above_valence_band_eV": null, "below_conduction_band_eV": null}, {"charges": "+1/0", "above_valence_band_eV": 1.89, "below_conduction_band_eV": 4.11}, {"charges": "0/-2", "above_valence_band_eV": 5.64, "below_conduction_band_eV": 0.37}], "capture_of_a_carrier": {"charge_before": 1, "captures": "electron", "zero_phonon_line_eV": 4.11, "relaxation_energy_eV": 1.18, "mean_phonon_energy_meV": 68, "huang_rhys_factor": 17.5, "classical_barrier_to_nonradiative_capture_eV": 1.82, "emission_peak_if_radiative_eV": 2.93, "emission_width_at_300_K_eV": 0.72}}}}, "agreement": "This defect has no settled list of stable charges in r²SCAN, HSE06 or DD-RSH-CAM, so the functionals aren't compared on those, or on whether it has donor or acceptor levels. Of the levels that can be compared, (+1/0) differs most: r²SCAN, HSE06 and DD-RSH-CAM put it 29%, 26% and 32% of the way up their gaps, and differ by 6% of the gap. Levels that aren't settled in r²SCAN, HSE06 and DD-RSH-CAM are left out of this comparison, and may differ more. These results aren't independent: the hybrids start from r²SCAN's structures and spins, or from each other's, and try no other charge, and r²SCAN takes HSE06's band edges.", "formation_energy_from_the_elements_in_mid_gap": {"about": "The guest comes from its element at 0 K, and any atom that it replaces returns to its own, so no compound limits their chemical potentials. The Fermi level is in the middle of HSE06's gap, and each method has its own lowest charge there. The elements have r²SCAN's structures and magnetic orders in each method, but for weak moments and moves worth under 0.05 eV, and any change that r²SCAN found in a larger supercell is added in each. Unless it's noted otherwise, the r²SCAN and rev-vdW-DF2 values are VASP's, shifted by our DFT code's difference from it on single points in r²SCAN. The HSE06 value comes from the same code and supercells as its levels, with no dispersion forces. The rev-vdW-DF2 value comes from single points in VASP on r²SCAN's structures and spins, at each charge within 0.5 eV of the lowest in r²SCAN. HSE06's and rev-vdW-DF2's formation energies haven't been checked against measurements. HSE06's value rests on elemental Pt, and a hybrid is poorly suited to a metal with partly filled d bands.", "r²SCAN": {"program": "VASP, shifted towards our DFT code", "charge": 0, "energy_eV": 5.31}, "HSE06": {"program": "our DFT code", "charge": 0, "energy_eV": 4.96, "by_charge_with_fermi_level_at_valence_band_top_eV": {"+1": 3.58, "0": 4.96, "−2": 15.01}}, "rev-vdW-DF2": {"program": "VASP, shifted towards our DFT code", "charge": 0, "energy_eV": 5.42}, "agreement": {"on_the_sign": "they agree", "spread_eV": 0.46, "spread_as_percent_of_the_mean_size": 9}}, "explaining_quantities": {"about": "These are for the first supercell, and the charges that came out stable, except those whose energy is only an estimate. Each functional relaxes from the last one's structure, and stops once it's predicted to gain under 8 meV more (16 in r²SCAN, after its first step), so distances may be a few hundredths of an Å off its own minimum, or still the last one's. One k-point can split bonds that should be equal, by as much as 6% for a soft centre in a narrow gap, and so a splitting of that size doesn't show a real distortion. A guest's move off its site may be false too. Orbitals are Kohn–Sham ones at the supercell's one k-point, which misses the band edges, and count from that functional's own valence-band top with no correction for the cell's charge, so they aren't transition levels. The nearest atoms needn't all be bonded.", "host_band_edges_on_r²SCAN's_structure_with_the_mean_potentials_aligned": {"r²SCAN": {"valence_band_top_eV": 0.0, "conduction_band_bottom_eV": 4.67}, "HSE06": {"valence_band_top_eV": -0.62, "conduction_band_bottom_eV": 4.72}}, "host_static_permittivity_in_r²SCAN_principal_values": [8.4, 8.5, 10.1], "r²SCAN": {"moments_and_shares": "within VASP's atomic spheres", "by_charge": {"+4": {"is_settled": false, "nearest_atoms_Å": {"N": [2.03, 2.03, 2.07, 2.16, 2.29, 2.29], "Al": [2.37, 2.49, 2.49]}, "largest_move_of_a_host_atom_Å": 0.89, "the_cell's_moment_μB": 0, "highest_filled_orbital": {"eV": -0.12, "percent_on_the_guest": 4}, "lowest_empty_orbital": {"eV": 2.42, "percent_on_the_guest": 48}}, "+1": {"is_settled": false, "nearest_atoms_Å": {"N": [1.9, 2.11], "Al": [2.31, 2.33]}, "largest_move_of_a_host_atom_Å": 1.07, "the_cell's_moment_μB": 1, "moment_on_the_guest_μB": 0.39, "highest_filled_orbital": {"eV": 0.6, "percent_on_the_guest": 52}, "lowest_empty_orbital": {"eV": 1.15, "percent_on_the_guest": 50}}, "0": {"is_settled": false, "nearest_atoms_Å": {"N": [2.0, 2.09], "Al": [2.21, 2.34]}, "largest_move_of_a_host_atom_Å": 1.16, "the_cell's_moment_μB": 0, "highest_filled_orbital": {"eV": 0.68, "percent_on_the_guest": 59}, "lowest_empty_orbital": {"eV": 4.57, "percent_on_the_guest": 21}}, "-2": {"is_settled": false, "nearest_atoms_Å": {"N": [2.15, 2.44], "Al": [2.2, 2.45, 2.48, 2.63], "Sc": [2.62]}, "largest_move_of_a_host_atom_Å": 1.26, "the_cell's_moment_μB": 0, "highest_filled_orbital": {"eV": 3.13, "percent_on_the_guest": 38}, "lowest_empty_orbital": {"eV": 4.79, "percent_on_the_guest": 15}}}}, "HSE06": {"moments_and_shares": "Hirshfeld's and Voronoi's, in our DFT code", "by_charge": {"+4": {"is_settled": false, "nearest_atoms_Å": {"N": [2.01, 2.01, 2.04, 2.14, 2.26, 2.26], "Al": [2.38, 2.5, 2.5]}, "largest_move_of_a_host_atom_Å": 0.9, "the_cell's_moment_μB": 0, "highest_filled_orbital": {"eV": -0.19, "percent_on_the_guest": 3}, "lowest_empty_orbital": {"eV": 3.54, "percent_on_the_guest": 36}}, "+1": {"is_settled": false, "nearest_atoms_Å": {"N": [1.89, 2.09], "Al": [2.32, 2.34]}, "largest_move_of_a_host_atom_Å": 1.07, "the_cell's_moment_μB": 1, "moment_on_the_guest_μB": 0.4, "highest_filled_orbital": {"eV": 0.57, "percent_on_the_guest": 29}, "lowest_empty_orbital": {"eV": 2.15, "percent_on_the_guest": 38}}, "0": {"is_settled": false, "nearest_atoms_Å": {"N": [1.99, 2.06], "Al": [2.22, 2.35]}, "largest_move_of_a_host_atom_Å": 1.17, "the_cell's_moment_μB": 0, "highest_filled_orbital": {"eV": 0.75, "percent_on_the_guest": 38}, "lowest_empty_orbital": {"eV": 5.39, "percent_on_the_guest": 17}}, "-2": {"is_settled": false, "nearest_atoms_Å": {"N": [2.13, 2.42], "Al": [2.2, 2.44, 2.5, 2.63], "Sc": [2.66]}, "largest_move_of_a_host_atom_Å": 1.25, "the_cell's_moment_μB": 0, "highest_filled_orbital": {"eV": 3.38, "percent_on_the_guest": 25}, "lowest_empty_orbital": {"eV": 5.59, "percent_on_the_guest": 13}}}}, "DD-RSH-CAM": {"moments_and_shares": "Hirshfeld's and Voronoi's, in our DFT code", "by_charge": {"+4": {"is_settled": false, "nearest_atoms_Å": {"N": [2.01, 2.01, 2.04, 2.14, 2.27, 2.27], "Al": [2.37, 2.5, 2.5]}, "largest_move_of_a_host_atom_Å": 0.9, "the_cell's_moment_μB": 0, "highest_filled_orbital": {"eV": -0.22, "percent_on_the_guest": 2}, "lowest_empty_orbital": {"eV": 4.48, "percent_on_the_guest": 35}}, "+1": {"is_settled": false, "nearest_atoms_Å": {"N": [1.88, 2.1], "Al": [2.32, 2.34]}, "largest_move_of_a_host_atom_Å": 1.08, "the_cell's_moment_μB": 1, "moment_on_the_guest_μB": 0.35, "highest_filled_orbital": {"eV": 0.64, "percent_on_the_guest": 32}, "lowest_empty_orbital": {"eV": 3.19, "percent_on_the_guest": 31}}, "0": {"is_settled": false, "nearest_atoms_Å": {"N": [1.99, 2.06], "Al": [2.22, 2.34]}, "largest_move_of_a_host_atom_Å": 1.16, "the_cell's_moment_μB": 0, "highest_filled_orbital": {"eV": 0.85, "percent_on_the_guest": 38}, "lowest_empty_orbital": {"eV": 6.36, "percent_on_the_guest": 18}}, "-2": {"is_settled": false, "nearest_atoms_Å": {"N": [2.13, 2.44], "Al": [2.2, 2.44, 2.49, 2.63]}, "largest_move_of_a_host_atom_Å": 1.24, "the_cell's_moment_μB": 0, "highest_filled_orbital": {"eV": 3.6, "percent_on_the_guest": 25}, "lowest_empty_orbital": {"eV": 6.55, "percent_on_the_guest": 13}}}}}, "structure": {"host": {"relaxed_in": "r²SCAN", "relaxed_by": "our DFT code", "cell": {"a": 10.037, "b": 6.322, "c": 7.426, "beta": 132.42}, "sites": [["Sc", "2a", 0, 0, 0], ["Al", "2a", 0.0914, 0, 0.6677], ["Al", "2a", 0.5068, 0, 0.0055], ["Al", "2a", 0.5827, 0, 0.6645], ["Al", "4b", 0.2545, 0.253, 0.5017], ["Al", "4b", 0.3413, 0.2476, 0.1728], ["N", "2a", 0.2063, 0, 1.0004], ["N", "2a", 0.2828, 0, 0.6684], ["N", "2a", 0.7005, 0, 0.0034], ["N", "2a", 0.7621, 0, 0.6476], ["N", "4b", 0.0329, 0.2643, 0.1804], ["N", "4b", 0.4455, 0.2523, 0.5034]], "starting_structure": "an ordered model of a disordered alloy, made by putting other elements into a structure from the Materials Project or the Crystallography Open Database and relaxing it with the learned potential PET-OMat"}, "defect_in_r²SCAN": {"supercell_vectors_Å": [[-5.012, 6.322, 5.48], [5.012, 6.322, -5.48], [-5.026, 6.322, -5.484]], "the_16_nearest_atoms_from_the_guest_by_charge_Å": {"+4, not settled": [["N", 1.35, 1.35, -0.7], ["N", 1.35, -1.35, -0.7], ["N", 1.09, 0.0, 1.75], ["N", -1.35, 0.0, -1.69], ["N", -1.33, 1.54, 1.04], ["N", -1.33, -1.54, 1.04], ["Al", -0.95, 0.0, 2.17], ["Al", -1.59, 1.71, -0.85], ["Al", -1.59, -1.72, -0.85], ["Al", 1.94, -1.62, 1.06], ["Al", 1.95, 1.63, 1.06], ["Al", 2.08, 0.0, -1.8], ["Al", -0.66, 0.0, -3.52], ["N", 1.27, 0.0, -3.51], ["Al", -0.67, 3.18, 1.92], ["Al", -0.67, -3.18, 1.92]], "+1, not settled": [["N", 1.59, -0.2, 1.03], ["N", -1.75, -0.21, -1.17], ["Al", -2.09, -0.24, 0.95], ["Al", 1.67, -0.27, -1.6], ["N", 0.89, 1.39, -2.11], ["Al", -1.09, 1.42, -2.06], ["Al", 1.67, 1.49, 1.78], ["Al", -1.05, -1.83, -2.04], ["N", -1.92, 1.34, 1.84], ["N", 0.9, -1.88, -2.15], ["Sc", -1.03, 2.79, 0.73], ["Al", 1.66, -1.91, 1.75], ["N", 1.07, 2.93, 0.75], ["N", -1.93, -1.81, 1.84], ["Al", 1.53, 2.92, -1.08], ["Sc", -1.04, -3.27, 0.75]], "0, not settled": [["N", 1.86, 0.11, 0.73], ["N", -1.59, 0.11, -1.34], ["Al", -1.95, 0.13, 1.04], ["Al", 1.87, 0.13, -1.41], ["Al", -0.84, -1.5, -2.1], ["Al", -0.84, 1.71, -2.1], ["N", 1.14, -1.5, -2.16], ["Al", 1.86, -1.52, 1.65], ["N", -1.8, -1.49, 1.85], ["N", 1.13, 1.73, -2.16], ["Al", 1.86, 1.74, 1.65], ["Sc", -0.84, -2.85, 0.67], ["N", -1.8, 1.74, 1.85], ["Sc", -0.84, 3.1, 0.68], ["N", 1.26, -3.01, 0.68], ["N", 1.26, 3.22, 0.68]], "-2, not settled": [["N", 2.03, 0.58, 0.42], ["Al", -1.88, 0.25, 1.11], ["N", -1.48, 0.51, -1.87], ["Al", 1.87, 0.49, -1.5], ["Al", 1.74, -1.08, 1.4], ["Sc", -0.81, -2.44, 0.53], ["Al", -0.78, -1.16, -2.23], ["N", 1.19, -1.18, -2.32], ["N", 1.34, -2.72, 0.5], ["N", -1.95, -1.39, 1.94], ["N", -1.71, 1.99, 1.71], ["Al", 1.94, 2.07, 1.47], ["Al", -0.77, 2.09, -2.34], ["N", 1.17, 2.09, -2.31], ["N", -1.48, -2.72, -1.4], ["Al", 1.77, -2.71, -1.31]]}}}, "notes": {"on all the methods": ["Charges from +4 to −4 were calculated, in a supercell of 64 atoms whose images lie 9.8 Å apart. There, at one mean-value k-point, away from Γ, VASP relaxed 334 defect structures with PBEsol, and then, with r²SCAN, the best at each charge that the defect held. A relaxation stops, often at its first step in the second functional, once it is predicted to gain under 4 meV more in the first or 8 meV in the second (16 after its first step), and that gain is counted. One that runs out of steps may have up to 50 meV left. The size correction (after Kumagai and Oba) uses a static permittivity of 8.4 to 10.1 by axis. Of the structures in PBEsol, 192 began from random places, at charges of +4, +3, +2, +1, 0, −1, −2 and −3, and one of these came to no usable end. An earlier best structure at each such charge was also relaxed further in PBEsol, towards a tolerance of 0.2 meV. Where PBEsol left other forms near the best there, the lowest few were relaxed in r²SCAN too. Last, eight in PBEsol began from the best structure of a nearby charge, which led to a lower state at a charge of −3 and −4. That stage, with its finds carried to nearby charges, lowered the first supercell's own state by 0.15 eV at +4, 0.27 eV at +2, 0.06 eV at +1, 1.26 eV at 0, 0.39 eV at −3 and 0.56 eV at −4. Since the first supercell's size can decide between close structures, eight more of them, at charges of +2, +1, −2 and −3, were relaxed in r²SCAN in a larger one too. No clearly lower state came of that.", "No charge more positive than +4 was calculated, though it may reach one, so a level may be missing, and the formation energy too high.", "Only its likeliest places and some random ones were calculated, so a lower one may have been missed.", "A guest that takes a host atom's site, and leaves that atom between the others, can count as this defect too, but the search often misses such forms. The values aren't compared with those of the two as separate defects, which may cost less.", "At a charge of 0, −1, −2, −3 and −4 the larger supercell changed the energy by far more than is usual, so the two cells may have relaxed to different structures, and the energies and levels there are less sure.", "Only the nearest neighbours are listed, so longer bonds may be left out.", "Every value leaves out spin–orbit coupling, which in r²SCAN hardly changes the host's gap. It is strong in the 5d shell of Pt, so any level or spin that involves that shell is less sure.", "The host was relaxed with its symmetry kept. On a coarser k-mesh that both codes took, VASP's gap with the supercell's PAW files differs from our DFT code's in HSE06 by −0.011 eV (−0.2%), and in DD-RSH-CAM by −0.051 eV (−0.8%). The conduction-band bottom is set by our DFT code's gap, so depths below it from VASP's cells would change by as much against VASP's own.", "DD-RSH-CAM's share of exact exchange comes from the electronic permittivity in r²SCAN, and wasn't made self-consistent. Fitted to the screening in the random-phase approximation on r²SCAN's bands, its inverse range is 1.42 Å⁻¹.", "The search can still miss a lower structure. In 91 settled defects of a random sample, twelve further random starting structures at each charge that they held lowered the least energy at some Fermi level by over 0.1 eV in 11, in r²SCAN's first supercell. The median of those falls was 0.4 eV (17% of the gap), and the largest 1.9 eV. Counting unstable charges too, 27 of 424 states fell by over 0.1 eV. This record's search had one more round than was tested there, and how often that still misses a structure wasn't measured.", "At a charge of +4, +2, +1 and −3, the search's last stage replaced its earlier state, for a gain of under 0.5 eV. That earlier state could still be the lower in a larger supercell or a hybrid.", "To scale any error here, 0.1 eV is 1.9% of this crystal's gap in HSE06. The tests and other runs of ours that the methods' notes cite mostly used earlier builds of the programs."], "on r²SCAN": ["Aligned by the mean electrostatic potential, HSE06's valence-band top lies 0.62 eV below r²SCAN's, and its conduction-band bottom 0.05 eV above r²SCAN's, whose gap is 4.67 eV with the supercell's settings. Unless it is said below, a deep level stays put while those edges move, so its depth changes by that edge's shift.", "With r²SCAN, VASP also relaxed the states that are stable or nearly so in a larger supercell, of 128 atoms whose images lie 11.9 Å apart, and corrected them likewise. That changed their energies by −0.11 eV at +4, +0.19 eV at +3, +0.58 eV at +2, +0.18 eV at +1, +0.48 eV at 0, +0.63 eV at −1, +0.76 eV at −2, +1.08 eV at −3 and +1.63 eV at −4. The results include those changes, while the structures are the first cell's. Any other charge takes the change of the nearest one that was repeated. Counting from the valence-band top, the first cell alone gave (+4/+2) at 1.03 eV; (+2/+1) at 1.08 eV; (+1/0) at 1.24 eV; (0/−2) at 4.89 eV; (−2/−3) at 5.34 eV. Not all of that is settled. A still larger cell might move (+1/0), (0/−2) and the formation energy by up to as much again, either way.", "The level (0/−2) takes more than one electron at once, but there the charge −1 lies 0.03 eV higher, so near that a negative U isn't shown.", "At a charge of +4, it has 6 N at 2.03 to 2.29 Å and 1 Al at 2.37 Å, and 2 Al atoms have moved 0.9 Å away from it. At a charge of +1, with one unpaired electron and 73% of the atoms' spin on one Pt and one N, it has 2 N at 1.90 to 2.11 Å and 1 Al at 2.31 Å, and one Al atom has moved 1.1 Å away from it. At a charge of 0, it has 2 N at 2.00 to 2.09 Å and 2 Al at 2.21 to 2.34 Å, and one Al atom has moved 1.2 Å away from it. At a charge of −2, it has 2 N at 2.15 to 2.44 Å, 3 Al at 2.20 to 2.48 Å and 1 Sc at 2.62 Å, and one Al atom has moved 1.3 Å away from it.", "At a charge of +2 it or the atoms near it can rearrange, but the best such structure that was found misses being stable by 0.46 eV where it comes nearest: it has 5 N at 2.12 to 2.39 Å and 3 Al at 2.35 to 2.40 Å, and one Al atom has moved 1.0 Å away from it.", "These energies put the crystal 84 meV per atom above its competing phases of other formulas, so it is taken as level with them, which narrows the chemical potentials' range or fixes them. From its element at 0 K, whatever else that would form, it costs 0.39 eV less.", "At a charge of +1 the defect can capture an electron from the conduction-band bottom, which frees 3.81 eV. The atoms then move, by 3.8 amu^½ Å in mass-weighted distance, and give 1.06 eV to phonons, so the emission peaks at 2.75 eV. That relaxation includes its change of +0.23 eV from the first supercell to the larger one in r²SCAN, since that cell changed the two charges' energies unequally. Of the first supercell's 0.83 eV, 0.24 eV is the correction for the cell's size, mostly for the ions' polarisation beyond it. The motion and its forces are only those within the cell. By the forces that set off that motion, the phonons' mean energy is 68 meV, and so the Huang–Rhys factor is 16. That makes the band 0.63 eV wide at half its height in the cold, and 0.68 eV at 300 K. The two states' parabolas cross 1.8 eV up, which is the classical barrier to capture without light. Any error in HSE06's gap passes into these energies. Stiff modes rule the phonons' mean energy, so the Huang–Rhys factor is a lower bound. This isn't the light of a transition within Pt's own d or f shells, which wasn't calculated. In our tests of an earlier version of this method in GaN, emission peaks were 0.15 to 0.9 eV too low, or 4 to 26% of its gap.", "At a charge of −4 at least one starting structure didn't settle, or moved atoms too far out for this cell, and is left out. Where Pt has a partly filled d or f shell, its levels are less sure, since r²SCAN misplaces such a shell.", "The closed shell at a charge of +2 came out unstable beside a stable open one, from whose structure it may not have been started. So a lower form or spin of it may have been missed, and its energy and levels aren't settled.", "These numbers aren't settled, and are only for information. The charges that came out stable are +4, +1, 0 and −2. With the Fermi level at the valence-band top, the formation energy came out at 3.48 eV at a charge of +2. Counted from the valence-band top, the runs put the level (+4/+1) at 1.15 eV.", "With the Fermi level at the valence-band top, the formation energy is 27.57 eV at a charge of −4. By these runs that charge is never stable, and in a larger cell the defect may not keep it.", "N₂ is taken as no richer than at 1000 K and 1 bar, and all else is at 0 K. No growth is in equilibrium with so unstable a crystal. ", "The size correction reaches 5.0 eV in the first supercell, so the energy at a charge of +4, +3 and +2 is less sure. HSE06 often makes so wide a gap too narrow, by a few tenths of an eV or, in the widest, by over 2 eV, so levels may lie further from one edge or both than is given, and one just inside the true gap may be missed. The edges' error also passes into the formation energies of charged states, and of those with a shallow or localised carrier.", "The chemical potentials rest on energies at 0 K in r²SCAN, by our DFT code, of the elements, the host and any competing phases, each relaxed within its symmetry and searched for lower magnetic states in small cells. Those phases were picked from lists of known and predicted crystals by earlier calculations and learned potentials' estimates, so one may have been missed. Unmeasured cells that seem to be only the host with a little of the guest weren't counted."], "on HSE06": ["Our DFT code then relaxed the perfect cell and eleven of the defect's structures in HSE06, on the same lattice. The perfect cell's atoms moved by up to 0.01 Å, which gained 0.01 eV, and the defect's structures were given the same moves beforehand. The valence-band top and the gap of 5.35 eV are HSE06's by our DFT code for the crystal's own cell, whose atoms were relaxed likewise, but on a k-mesh and with its symmetry kept. That hardly changed the gap.", "The study in r²SCAN has these doubts. The closed shell at a charge of +2 came out unstable beside a stable open one, from whose structure it may not have been started. So a lower form or spin of it may have been missed, and its energy and levels aren't settled. The hybrid started only from its structures, so a level beside a charge of +2 isn't settled here either.", "At each structure's end our DFT code searched for a lower electronic state, with the net spin free. The atoms were held in that search, so it can miss a state that is lower only once they have moved. For the states that count it found none more than 0.03 eV lower.", "With r²SCAN, VASP also relaxed the states that are stable or nearly so in a larger supercell, of 128 atoms whose images lie 11.9 Å apart, and corrected them likewise. That changed their energies by −0.11 eV at +4, +0.19 eV at +3, +0.58 eV at +2, +0.18 eV at +1, +0.48 eV at 0, +0.63 eV at −1, +0.76 eV at −2, +1.08 eV at −3 and +1.63 eV at −4. HSE06 wasn't run in that cell, and its energies at those charges are given the same changes. A still larger cell might move a level by up to as much again, either way. Any other charge takes the change of the nearest one that was repeated.", "As the Fermi level rises through the gap, the defect's charge seems to go from +4 to +1, then 0, then −2. (+4/+1) isn't settled, and came out 1.11 eV above the valence-band top and 4.23 eV below the conduction-band bottom. It takes more than one electron at once (negative U), and there the charge +3 lies 0.21 eV higher and +2 lies 0.26 eV higher. (+1/0) lies 1.38 eV above the valence-band top and 3.97 eV below the conduction-band bottom. (0/−2) lies 5.03 eV above the valence-band top and 0.32 eV below the conduction-band bottom. It takes more than one electron at once, but there the charge −1 lies 0.07 eV higher, so near that a negative U isn't shown.", "Counting from the valence-band top, the study from r²SCAN's energies, in the same gap, has (+4/+1) at 1.14 eV; (+1/0) at 1.53 eV; (0/−2) at 5.04 eV. Not all of that study's levels are settled.", "At a charge of +4, it has 6 N at 2.01 to 2.26 Å and 1 Al at 2.38 Å, and 2 Al atoms have moved 0.9 Å away from it. At a charge of +1, with one unpaired electron and 72% of the atoms' spin on one Pt and one N, it has 2 N at 1.89 to 2.09 Å, and one Al atom has moved 1.1 Å away from it. At a charge of 0, it has 2 N at 1.99 to 2.06 Å and 2 Al at 2.22 to 2.35 Å, and one Al atom has moved 1.2 Å away from it. At a charge of −2, it has 2 N at 2.13 to 2.42 Å and 3 Al at 2.20 to 2.50 Å, and one Al atom has moved 1.2 Å away from it.", "At a charge of +2 it can rearrange, but the best such structure that was found misses being stable by 0.26 eV where it comes nearest: it has 5 N at 2.10 to 2.38 Å and 3 Al at 2.37 to 2.41 Å, and one Al atom has moved 1.0 Å away from it.", "The defect's own relaxation in HSE06 gained 0.05 eV at +4, 0.04 eV at +3, 0.05 eV at +2, 0.02 eV at +1, 0.02 eV at 0, 0.02 eV at −1, 0.02 eV at −2, 0.01 eV at −3 and 0.01 eV at −4.", "At a charge of +1 the defect can capture an electron from the conduction-band bottom, which frees 3.97 eV. The atoms then move, by 4.0 amu^½ Å in mass-weighted distance, and give 1.15 eV to phonons, so the emission peaks at 2.82 eV. That relaxation includes its change of +0.23 eV from the first supercell to the larger one in r²SCAN, since that cell changed the two charges' energies unequally. Of the first supercell's 0.92 eV, 0.24 eV is the correction for the cell's size, mostly for the ions' polarisation beyond it. The motion and its forces are only those within the cell. By the forces that set off that motion, the phonons' mean energy is 69 meV, and so the Huang–Rhys factor is 17. That makes the band 0.66 eV wide at half its height in the cold, and 0.71 eV at 300 K. The two states' parabolas cross 1.7 eV up, which is the classical barrier to capture without light. Any error in HSE06's gap passes into these energies. Stiff modes rule the phonons' mean energy, so the Huang–Rhys factor is a lower bound. This isn't the light of a transition within Pt's own d or f shells, which wasn't calculated. This hybrid's light, as it's calculated here, wasn't checked against measurement.", "At a charge of −4 at least one starting structure didn't settle, or moved atoms too far out for this cell, and is left out. Where Pt has a partly filled d or f shell, its levels are less sure, since its starting structures and spins come from semilocal functionals, and a hybrid too can misplace such a shell.", "HSE06 often makes so wide a gap too narrow, by a few tenths of an eV or, in the widest, by over 2 eV, so levels may lie further from one edge or both than is given, and one just inside the true gap may be missed.", "The search can miss holes that are trapped on separate anions, and the hybrid was given a further start for them only where its notes say so, on one choice of atoms. So a state with several holes may lie lower than any here, by some tenths of an eV or more, which would move or add levels on the valence band's side."], "on DD-RSH-CAM": ["Our DFT code then relaxed the perfect cell and eleven of the defect's structures in DD-RSH-CAM, on the same lattice. The perfect cell's atoms moved by up to 0.01 Å, which gained 0.01 eV, and the defect's structures were given the same moves beforehand. The valence-band top and the gap of 6.00 eV are DD-RSH-CAM's by our DFT code for the crystal's own cell, whose atoms were relaxed likewise, but on a k-mesh and with its symmetry kept. That hardly changed the gap. DD-RSH-CAM's share of exact exchange falls from 100% at short range to 22% at long range, which is the inverse of the crystal's electronic permittivity, and is half way between at 0.3 Å.", "The study in r²SCAN has these doubts. The closed shell at a charge of +2 came out unstable beside a stable open one, from whose structure it may not have been started. So a lower form or spin of it may have been missed, and its energy and levels aren't settled. The hybrid started only from its structures, so a level beside a charge of +2 isn't settled here either.", "At each structure's end our DFT code searched for a lower electronic state, with the net spin free. The atoms were held in that search, so it can miss a state that is lower only once they have moved. For the states that count it found none more than 0.03 eV lower.", "With r²SCAN, VASP also relaxed the states that are stable or nearly so in a larger supercell, of 128 atoms whose images lie 11.9 Å apart, and corrected them likewise. That changed their energies by −0.11 eV at +4, +0.19 eV at +3, +0.58 eV at +2, +0.18 eV at +1, +0.48 eV at 0, +0.63 eV at −1, +0.76 eV at −2, +1.08 eV at −3 and +1.63 eV at −4. DD-RSH-CAM wasn't run in that cell, and its energies at those charges are given the same changes. A still larger cell might move a level by up to as much again, either way. Any other charge takes the change of the nearest one that was repeated.", "As the Fermi level rises through the gap, the defect's charge seems to go from +4 to +1, then 0, then −2. (+4/+1) isn't settled, and came out 1.53 eV above the valence-band top and 4.47 eV below the conduction-band bottom. It takes more than one electron at once (negative U), and there the charge +3 lies 0.22 eV higher and +2 lies 0.30 eV higher. (+1/0) lies 1.89 eV above the valence-band top and 4.11 eV below the conduction-band bottom. (0/−2) lies 5.64 eV above the valence-band top and 0.37 eV below the conduction-band bottom. It takes more than one electron at once, but there the charge −1 lies 0.08 eV higher, so near that a negative U isn't shown.", "Counting from the valence-band top, the study from r²SCAN's energies, in HSE06's gap of 5.3 eV, has (+4/+1) at 1.14 eV; (+1/0) at 1.53 eV; (0/−2) at 5.04 eV. That puts (+4/+1) 4.20 eV, (+1/0) 3.81 eV and (0/−2) 0.31 eV below HSE06's conduction-band bottom. Not all of that study's levels are settled.", "At a charge of +4, it has 6 N at 2.01 to 2.27 Å and 1 Al at 2.37 Å, and 2 Al atoms have moved 0.9 Å away from it. At a charge of +1, with one unpaired electron and 76% of the atoms' spin on one N and one Pt, it has 2 N at 1.88 to 2.10 Å, and one Al atom has moved 1.1 Å away from it. At a charge of 0, it has 2 N at 1.99 to 2.06 Å and 2 Al at 2.22 to 2.34 Å, and one Al atom has moved 1.2 Å away from it. At a charge of −2, it has 2 N at 2.13 to 2.44 Å and 3 Al at 2.20 to 2.49 Å, and one Al atom has moved 1.2 Å away from it.", "At a charge of +2 it can rearrange, but the best such structure that was found misses being stable by 0.30 eV where it comes nearest: it has 5 N at 2.09 to 2.40 Å and 3 Al at 2.38 Å, and one Al atom has moved 1.0 Å away from it.", "The defect's own relaxation in DD-RSH-CAM gained 0.06 eV at +4, 0.05 eV at +3, 0.06 eV at +2, 0.06 eV at +1, 0.03 eV at 0, 0.03 eV at −1, 0.03 eV at −2, 0.02 eV at −3 and 0.02 eV at −4.", "At a charge of +1 the defect can capture an electron from the conduction-band bottom, which frees 4.11 eV. The atoms then move, by 3.8 amu^½ Å in mass-weighted distance, and give 1.18 eV to phonons, so the emission peaks at 2.93 eV. That relaxation includes its change of +0.23 eV from the first supercell to the larger one in r²SCAN, since that cell changed the two charges' energies unequally. Of the first supercell's 0.95 eV, 0.24 eV is the correction for the cell's size, mostly for the ions' polarisation beyond it. The motion and its forces are only those within the cell. By the forces that set off that motion, the phonons' mean energy is 68 meV, and so the Huang–Rhys factor is 17. That makes the band 0.66 eV wide at half its height in the cold, and 0.72 eV at 300 K. The two states' parabolas cross 1.8 eV up, which is the classical barrier to capture without light. Any error in DD-RSH-CAM's gap passes into these energies. Stiff modes rule the phonons' mean energy, so the Huang–Rhys factor is a lower bound. This isn't the light of a transition within Pt's own d or f shells, which wasn't calculated. This hybrid's light, as it's calculated here, wasn't checked against measurement.", "At a charge of −4 at least one starting structure didn't settle, or moved atoms too far out for this cell, and is left out. Where Pt has a partly filled d or f shell, its levels are less sure, since its starting structures and spins come from semilocal functionals, and a hybrid too can misplace such a shell.", "The search can miss holes that are trapped on separate anions, and the hybrid was given a further start for them only where its notes say so, on one choice of atoms. So a state with several holes may lie lower than any here, by some tenths of an eV or more, which would move or add levels on the valence band's side."]}, "run_times": ["HSE06 single point, with a search for lower states, in our DFT code, 2 runs (64 to 65 atoms): 104 to 113 s each on 8 vCPUs (AMD EPYC, Intel Xeon).", "HSE06 relaxation, with a search for lower states, in our DFT code, 13 runs (64 to 65 atoms): 65 to 2,094 s each on 8 vCPUs (AMD EPYC, Intel Xeon).", "HSE06 band edges of the host in our DFT code (16 atoms): 15 s on 16 vCPUs (AMD EPYC).", "HSE06 relaxation of the host's own cell in our DFT code (16 atoms): 73 s on 8 vCPUs (Intel Xeon).", "HSE06 band edges of the host in our DFT code (16 atoms): 43 s on 8 vCPUs (AMD EPYC).", "DD-RSH-CAM single point, with a search for lower states, in our DFT code, 2 runs (64 to 65 atoms): 198 to 228 s each on 8 vCPUs (AMD EPYC, Intel Xeon).", "DD-RSH-CAM relaxation, with a search for lower states, in our DFT code, 13 runs (64 to 65 atoms): 95 to 3,247 s each on 8 vCPUs (AMD EPYC, Intel Xeon).", "DD-RSH-CAM band edges of the host in our DFT code (16 atoms): 23 s on 16 vCPUs (AMD EPYC).", "DD-RSH-CAM relaxation of the host's own cell in our DFT code (16 atoms): 127 s on 8 vCPUs (Intel Xeon).", "DD-RSH-CAM band edges of the host in our DFT code (16 atoms): 192 s on 8 vCPUs (Intel Xeon).", "HSE06 single point of a reference in our DFT code (1 atoms): 16 s on 8 vCPUs (AMD EPYC).", "r²SCAN single point, with a search for lower states, in our DFT code, 5 runs (64 to 65 atoms): 40 to 95 s each on 8 vCPUs (AMD EPYC, Intel Xeon).", "r²SCAN single point of a reference in our DFT code (1 atoms): 3 s on 8 vCPUs (AMD EPYC).", "G₀W₀ of the host in our DFT code (16 atoms): 14 s on 16 vCPUs (AMD EPYC).", "G₀W₀ of a doped supercell in our DFT code, 4 runs (65 atoms): 41 to 88 s each on 16 vCPUs (AMD EPYC, Intel Xeon)."]}